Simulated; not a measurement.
{"formula": "RbCaUI6", "space_group": "P-31c", "property": "electric field gradients and quadrupole couplings", "method": {"name": "r²SCAN+U (U = 1 eV on uranium)", "program": "dft", "known_error": "In our tests on 74 crystals, none a known magnet or with a U, 83 quadrupole couplings lay typically 10% from the measured ones, but small ones can be far off, and in four salts with nearly degenerate d orbitals Fe's Mössbauer splittings were mostly 1.6 to 3 times too large."}, "notes": ["The gradients are for atoms at rest. Vzz is the tensor's principal value of largest size. A coupling is the size of eQVzz/h, for the isotope's tabulated quadrupole moment Q (Stone, IAEA, INDC(NDS)-0833, 2021).", "Spin–orbit coupling is left out, which can move the gradients at and beside U and I. In our tests it moved some heavy elements' by next to nothing, and Bi's in Bi₂Se₃ by over half.", "The gradients are those of the magnetic state, whose order, uneven filling of the orbitals or slight distortion can give a site a gradient or an asymmetry that the structure's symmetry forbids. Where it makes a site's atoms differ, the largest is given. An NQR line leaves out the hyperfine field of that order, which would split it.", "The remaining notes are on the crystal's structure and ground state.", "The ground state's moments on uranium are the spins alone, without the orbital moments that spin–orbit coupling brings. The real moments on uranium, and their order, may be quite different, or they may vanish.", "In our tests on UO₂, CeO₂ and CeF₃, the gap in r²SCAN+U was about 1 to 3 eV too narrow (against the measured gaps in Chen and Kaltsoyannis, J. Phys. Chem. C 126, 11426, 2022; Lukens et al., Chemical Science, 2023; and Itoh et al., Journal of Luminescence, 2009).", "With spin–orbit coupling a gap in r²SCAN+U is usually too narrow, so it needn't be nearer the real one than the gap without.", "r²SCAN+U can choose the wrong magnetic order, or give one to a crystal that really has none."], "caution": "The crystal's structure or ground state is in some doubt; see the notes after the results.", "structure": {"cell": {"a": 8.115, "c": 15.853}, "sites": [["Rb", "2b", 0, 0, 0], ["Ca", "2c", "1/3", "2/3", 0.25], ["U", "2d", "2/3", "1/3", 0.25], ["I", "12i", -0.0014, 0.3685, 0.6351]], "relaxed_in": "r²SCAN+U (U = 1 eV on uranium)", "starting_structure": "a calculated one from the Alexandria database"}, "values": {"sites": {"Rb": {"Vzz_1e21_V_per_m2": -0.48, "asymmetry": 0.0, "isotope": "87Rb", "quadrupole_coupling_size_MHz": 1.55, "highest_NQR_line_MHz": 0.773}, "Ca": {"Vzz_1e21_V_per_m2": -0.151, "asymmetry": 0.0, "isotope": "43Ca", "quadrupole_coupling_size_MHz": 0.149, "highest_NQR_line_MHz": 0.032}, "U": {"Vzz_1e21_V_per_m2": null}, "I": {"Vzz_1e21_V_per_m2": -12.2, "asymmetry": 0.4, "Vzz_axis": "at 86° to its shortest bond (to Ca)", "isotope": "127I", "quadrupole_coupling_size_MHz": 203, "highest_NQR_line_MHz": 59.2}}}, "ground_state": {"method": "r²SCAN+U", "program": "dft", "energy_above_hull_meV_per_atom": 16, "magnetic_order": "ferromagnetic", "kind_of_order_is_decided_in_this_method": false}, "notes_on_the_results": {"notes": ["In 10²¹ V/m², Vzz comes out as −1.02 (asymmetry 0.00) at U. That isn't given as a value, since the f shell may be partly filled, and this calculation can't be relied on for which of its orbitals are filled.", "By Löwdin's projections, I's p orbital along the axis of Vzz holds 1.88 electrons, and the two across it 1.78 each on average. These counts move charge from anions to cations, so they compare only between sites with like neighbours, and to about 0.03 electron. In our tests an imbalance of under 0.2 electron followed the gradient poorly.", "The remaining notes are on the crystal's structure and ground state.", "The magnetic order is undecided, since the lowest states are too close to rank with confidence. The spins lie 8.1 Å or more apart and hardly couple, so they would be paramagnetic at all but the lowest temperatures.", "The electrons with a U may settle in several states, and this is the lowest that a search found in this cell.", "The ground state's band edges weren't searched for again with spin–orbit coupling, so its gap with that may be too wide."]}, "run_times": {"this_property": ["r²SCAN+U single point with electric field gradients (18 atoms, 48 k-points, spin-polarised): 55 s on 16 vCPUs (Intel Xeon).", "r²SCAN+U single point (18 atoms, 48 k-points, spin-polarised): 70 s on 16 vCPUs (Intel Xeon).", "Together these used 33 vCPU-minutes."]}}